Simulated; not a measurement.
{"formula": "Rb2Zn3PuF12", "space_group": "C2/m", "property": "orbital make-up of the electronic states", "method": {"name": "r²SCAN+U (U = 1 eV on Pu), with Löwdin's projections of the states", "program": "dft", "known_error": "We haven't tested it with a U on an f shell, and without a U another choice of orbitals often changes a share by 10 to 60% of itself, and typically moves a centre by 0.1 eV, or by 0.3 for an early metal's d and 0.7 for a metal's p."}, "notes": ["The DFT code projects the states on free atoms' orbitals, made orthogonal by Löwdin's method, and our own script averages over energy, so counts and shares are approximate.", "A shell's centre is the mean energy of the middle 80% of its filled states, over all its element's atoms, and its marks are the means around their 10% and 90% points. Its count includes its share of the bonds, so a formally empty shell has one too.", "What a shell has below the lowest energy that is counted, as in the 2s bands of N, O and F, is left out, so its count can be short.", "In our tests against measurement (in arXiv:1505.05245 and arXiv:2007.11150), r²SCAN put the d states of Zn and Cd 1.6 to 3.2 eV too high.", "Energies are from the valence-band top, and states are counted down to −12 eV, or −17 for Rb 4p and Zn 3d. A shell may have gaps between its marks, so its centre is a mean and needn't be a level. Weight in a distant band can pull a mark far out, and the centre too.", "The U lowers the filled states of the shell that it acts on and raises the empty ones, so these figures depend on its size.", "In reality the 5f states of Pu are much changed by spin–orbit coupling and by correlation, which are left out, so their figures are only a rough guide.", "The shares of the highest filled and the lowest empty state are means over any states that are degenerate with them. Those within 0.3 eV can differ, since a flatter band nearby can outweigh that state.", "The rest of the states lies in shells that aren't named, such as most elements' outer s, or in no orbital, as between the atoms. Most metals' empty p shells aren't projected on, so their neighbours' counts and shares take in part of that weight.", "The d shell of Pu is wide enough to take in part of the neighbours' states, so its weight in the filled states can be too high.", "These states are calculated without spin–orbit coupling, which would split Rb 4p.", "The remaining notes are on the crystal's structure and ground state.", "r²SCAN+U can choose the wrong magnetic order, or give one to a crystal that really has none."], "caution": "The crystal's structure or ground state is in some doubt; see the notes after the results.", "structure": {"cell": {"a": 11.737, "b": 7.468, "c": 7.043, "beta": 119.91}, "sites": [["Rb", "4i", 0.391, 0, 0.1019], ["Zn", "2a", 0, 0, 0], ["Zn", "4f", 0.25, 0.25, 0.5], ["Pu", "2c", 0, 0, 0.5], ["F", "4i", 0.1209, 0, 0.8675], ["F", "4i", 0.2467, 0, 0.5927], ["F", "8j", 0.0856, 0.1927, 0.2237], ["F", "8j", 0.1221, 0.2569, 0.6185]], "relaxed_in": "r²SCAN+U (U = 1 eV on Pu)", "starting_structure": "a calculated one from the Alexandria database"}, "values": {"filled_shells": {"Rb 4p": {"electrons_per_atom": 6.0, "centre_eV": -8.29, "lower_mark_eV": -8.6, "upper_mark_eV": -8.0}, "Zn 3d": {"electrons_per_atom": 9.9, "centre_eV": -3.28, "lower_mark_eV": -5.0, "upper_mark_eV": -1.1}, "Pu 6d": {"electrons_per_atom": 1.1, "centre_eV": -4.08, "lower_mark_eV": -5.2, "upper_mark_eV": -2.6}, "Pu 5f": {"electrons_per_atom": 4.6, "centre_eV": -1.91, "lower_mark_eV": -3.5, "upper_mark_eV": -1.1}, "F 2p": {"electrons_per_atom": 5.7, "centre_eV": -3.01, "lower_mark_eV": -5.0, "upper_mark_eV": -1.3}}, "shares_within_0.3_eV_of_the_valence_band_top_percent": {"F 2p": 57, "Zn 3d": 42, "the rest": 1}, "shares_within_0.3_eV_of_the_conduction_band_bottom_percent": {"Pu 5f": 90, "F 2p": 8, "the rest": 2}, "shares_of_the_highest_filled_state_percent": {"F 2p": 57, "Zn 3d": 42}, "shares_of_the_lowest_empty_state_percent": {"Pu 5f": 91, "F 2p": 7, "the rest": 2}, "other_spins_edge_below_the_valence_band_top_eV": 0.0, "other_spins_edge_above_the_conduction_band_bottom_eV": 1.03, "top_and_bottom_have_opposite_spins": false}, "ground_state": {"method": "r²SCAN+U", "program": "dft", "energy_above_hull_meV_per_atom": 61, "magnetic_order": "ferromagnetic", "kind_of_order_is_decided_in_this_method": false}, "notes_on_the_results": {"notes": ["The highest energy at which Rb 4p holds most of the states is −8.04 eV, and the next band begins 1.90 eV above that.", "The remaining notes are on the crystal's structure and ground state.", "The crystal's relaxation moved far from the starting structure.", "The crystal's relaxation began in space group R-3m with 18 atoms in the primitive cell, and didn't keep that symmetry.", "The ground state's moments on plutonium are the spins alone, without the orbital moments that spin–orbit coupling brings. The real moments on plutonium, and their order, may be quite different, or they may vanish.", "The magnetic order is undecided, since the lowest states are too close to rank with confidence.", "The electrons with a U may settle in several states, and this is the lowest that a search found in this cell."]}, "run_times": {"this_property": ["r²SCAN+U single point with density of states (18 atoms, 4×4×4 k-mesh, 9×9×9 k-mesh for the density of states, spin-polarised): 2.3 min on 16 vCPUs (Intel Xeon)."]}}